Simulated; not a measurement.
{"material": "amorphous Si₆₄Na₂₇P₉ oxide", "family": "silicate glasses and oxynitrides", "design": {"base": "Si", "second": "Na", "second_percent": 27, "third": "P", "third_percent": 9, "fourth": null, "fourth_percent": 0, "nitrogen": 0}, "nominal_atomic_percent": {"Na": 10.23, "O": 62.12, "P": 3.41, "Si": 24.24}, "method": "One cell of this glass, which learned potentials quenched from the melt and DFT then relaxed. One cell's values scatter about the glass's. Springs kept the hot anions from pairing. So fast a quench leaves more disorder than a real glass has, and the composition may really crystallise or unmix. VASP then calculated the cells in r²SCAN+rVV10 at one k-point, without spin. A cell counts as relaxed if no force is over 0.15 eV/Å. A learned potential proposes how the ions follow a strain or a field, and directions in which it slides are pinned. That can leave one cell's modulus a fifth too high. The moduli are Voigt's averages, an upper bound. Neighbours are counted within 1.32 times the cation's usual distance to its three nearest anions, and their means are over the cations. The mean bond length averages each kind of bond's median. The formation energy is from the elements' crystals and molecules, whose runs had their own cutoff and k-meshes, with no correction. The electrons' responses are plain r²SCAN's. The spectrum is of independent electrons on a finer mesh, with the empty bands raised by HSE06's shift. Tauc's line is fitted where α is 30,000 to 200,000 per cm, and no gap is given where it ends well below the cells' lowest transitions. The index is at 633 nm, from ε∞ in a finite field, with that spectrum's dispersion.", "check_against_measurements": {"summary": "Against measurements on dense films and bulk glasses of oxides and oxynitrides, this method's mean error, and its root-mean-square error in a change, were: density 1% low and 5% (45 cases); Young's modulus 18% low and 21% (29 cases); index 1% high and 3% (34 cases); dielectric constant κ 3% low and 37% (76 cases); Tauc gap 13% low and 23% (31 cases, and 1 with no value). Over amorphous materials of all sorts, they were 1% high and 2% for 50 bond lengths, and 1% high and 13% for 53 coordination numbers. No formation energy or thermal conductivity was compared.", "properties": {"density": {"bar": "met", "least_change_taken_as_resolved": "12%"}, "Young's modulus": {"bar": "missed, with an error in a change of 21% (23% among films), against a bar of 11% and 64% for predicting no change", "least_change_taken_as_resolved": "26%"}, "refractive index": {"bar": "missed, with an error in a change of 4.1% among films, against a bar of 3.5% and 19% for predicting no change", "least_change_taken_as_resolved": "7%"}, "dielectric constant κ": {"bar": "missed, with an error in a change of 37% (45% among films), against a bar of 15% and 90% for predicting no change", "least_change_taken_as_resolved": "57%"}, "Tauc gap": {"bar": "missed, with an error in a change of 23%, against a bar of 9% and 39% for predicting no change", "least_change_taken_as_resolved": "26%"}, "mean bond length": {"bar": "missed, with an error in a change of 2.7% among films, against a bar of 2% and 22% for predicting no change", "least_change_taken_as_resolved": "4%"}, "mean coordination number": {"bar": "missed, with an error in a change of 13% (15% among films), against a bar of 10% and 69% for predicting no change", "least_change_taken_as_resolved": "17%"}}}, "atoms_in_the_cell": {"Na": 10, "O": 63, "P": 4, "Si": 24}, "density_g_per_cm3": 2.288, "youngs_modulus_gpa": 56.88, "mean_coordination": 4.5, "mean_bond_length_angstrom": 1.91, "formation_energy_ev_per_atom": -2.777, "bulk_modulus_gpa": 35.658, "shear_modulus_gpa": 23.044, "failures": [], "structure_from_the_learned_potential": {"cubic_cell_side_angstrom": 11.416, "positions_angstrom": {"Na": [[4.719, 10.546, 7.331], [1.007, 0.357, 9.648], [4.68, 7.137, 6.028], [8.468, 6.826, 10.774], [1.454, 10.845, 5.873], [3.093, 6.977, 9.395], [5.608, 8.306, 0.582], [0.122, 5.932, 10.782], [7.945, 4.748, 5.845], [11.043, 2.05, 6.867]], "O": [[2.887, 2.596, 9.797], [9.784, 0.65, 3.565], [7.761, 2.372, 3.8], [8.009, 6.139, 3.059], [4.577, 1.517, 8.072], [5.07, 8.561, 8.114], [1.57, 9.368, 1.743], [10.613, 5.201, 1.939], [11.124, 8.722, 8.901], [7.341, 11.232, 4.05], [6.7, 8.166, 10.076], [6.418, 4.17, 2.538], [5.662, 6.307, 8.675], [10.035, 1.233, 10.365], [4.366, 3.438, 6.27], [11.35, 11.09, 7.662], [3.558, 0.048, 9.922], [6.737, 2.441, 6.78], [3.457, 7.955, 3.61], [10.292, 7.972, 11.176], [5.316, 1.864, 10.641], [3.575, 9.544, 5.732], [5.378, 9.618, 3.655], [11.049, 3.306, 0.289], [6.764, 11.354, 7.175], [9.876, 4.085, 7.201], [8.653, 1.162, 5.93], [7.48, 7.718, 7.738], [2.825, 0.169, 0.999], [2.792, 5.599, 5.821], [7.023, 9.165, 5.68], [2.029, 3.449, 7.45], [0.422, 2.746, 9.283], [0.499, 1.237, 5.024], [1.332, 8.018, 10.675], [8.394, 1.441, 8.371], [3.232, 5.422, 3.117], [0.993, 7.008, 1.515], [6.092, 5.663, 4.832], [7.551, 0.438, 10.716], [9.913, 5.952, 9.028], [1.865, 5.09, 9.599], [7.775, 4.846, 8.194], [7.917, 8.76, 3.29], [9.364, 3.634, 9.662], [6.905, 5.099, 10.743], [2.122, 3.622, 4.732], [6.689, 1.723, 1.462], [0.771, 5.907, 3.94], [5.489, 6.637, 2.41], [8.804, 3.299, 1.602], [5.352, 10.99, 0.427], [9.495, 9.262, 6.865], [5.477, 3.825, 8.678], [3.382, 7.158, 1.071], [0.121, 10.225, 10.881], [2.926, 10.644, 3.48], [3.409, 9.214, 11.375], [8.74, 7.271, 5.354], [0.714, 0.377, 2.5], [9.157, 10.456, 9.125], [11.11, 2.776, 2.904], [10.265, 7.483, 3.162]], "P": [[6.212, 7.806, 8.713], [9.344, 4.701, 8.461], [11.316, 8.808, 10.486], [7.59, 1.14, 7.077]], "Si": [[1.965, 10.863, 2.184], [2.074, 8.165, 0.77], [6.9, 9.693, 4.154], [3.773, 10.753, 11.402], [8.221, 8.377, 6.448], [8.411, 0.975, 4.281], [11.398, 6.46, 2.61], [7.393, 2.926, 2.3], [10.351, 9.948, 8.092], [10.561, 2.754, 10.281], [3.816, 9.468, 4.187], [5.283, 2.842, 7.437], [4.093, 1.57, 9.638], [10.383, 3.618, 1.753], [6.496, 4.977, 9.267], [6.453, 5.622, 3.303], [11.321, 1.284, 3.588], [8.777, 0.473, 9.691], [2.836, 3.96, 6.168], [1.825, 3.63, 9.083], [3.882, 6.789, 2.558], [6.257, 0.912, 0.143], [8.754, 7.416, 3.708], [2.161, 5.211, 4.299]]}}, "structure_relaxed_by_dft": {"cubic_cell_side_angstrom": 11.39, "positions_angstrom": {"Na": [[4.712, 10.531, 7.313], [1.028, 0.367, 9.61], [4.645, 7.156, 6.039], [8.457, 6.801, 10.744], [1.437, 10.786, 5.851], [3.095, 6.966, 9.375], [5.606, 8.304, 0.602], [0.12, 5.922, 10.754], [7.945, 4.737, 5.824], [11.0, 2.03, 6.874]], "O": [[2.876, 2.589, 9.776], [9.767, 0.636, 3.569], [7.754, 2.378, 3.803], [7.999, 6.117, 3.064], [4.56, 1.507, 8.043], [5.054, 8.553, 8.117], [1.566, 9.345, 1.728], [10.581, 5.199, 1.942], [11.095, 8.693, 8.873], [7.313, 11.212, 4.038], [6.69, 8.147, 10.065], [6.39, 4.166, 2.543], [5.651, 6.301, 8.655], [10.022, 1.225, 10.361], [4.366, 3.41, 6.223], [11.317, 11.081, 7.658], [3.545, 0.041, 9.891], [6.734, 2.422, 6.777], [3.434, 7.932, 3.582], [10.278, 7.965, 11.153], [5.303, 1.857, 10.614], [3.571, 9.488, 5.729], [5.35, 9.596, 3.627], [11.029, 3.315, 0.286], [6.765, 11.312, 7.191], [9.848, 4.077, 7.179], [8.637, 1.144, 5.925], [7.458, 7.709, 7.729], [2.82, 0.17, 0.998], [2.8, 5.586, 5.801], [6.99, 9.144, 5.663], [2.041, 3.439, 7.43], [0.418, 2.742, 9.247], [0.51, 1.243, 5.026], [1.332, 7.993, 10.631], [8.4, 1.431, 8.357], [3.23, 5.397, 3.096], [0.997, 6.99, 1.5], [6.072, 5.674, 4.839], [7.534, 0.44, 10.701], [9.884, 5.933, 9.014], [1.856, 5.089, 9.574], [7.753, 4.832, 8.174], [7.89, 8.742, 3.271], [9.338, 3.617, 9.633], [6.889, 5.076, 10.727], [2.112, 3.608, 4.707], [6.666, 1.715, 1.473], [0.772, 5.911, 3.933], [5.487, 6.632, 2.401], [8.777, 3.295, 1.591], [5.339, 10.954, 0.428], [9.466, 9.256, 6.843], [5.449, 3.823, 8.647], [3.38, 7.127, 1.047], [0.145, 10.204, 10.83], [2.898, 10.615, 3.486], [3.401, 9.183, 11.342], [8.723, 7.26, 5.345], [0.704, 0.383, 2.49], [9.131, 10.416, 9.121], [11.074, 2.776, 2.904], [10.248, 7.493, 3.149]], "P": [[6.196, 7.796, 8.705], [9.316, 4.686, 8.44], [11.303, 8.786, 10.451], [7.584, 1.126, 7.075]], "Si": [[1.952, 10.84, 2.18], [2.077, 8.143, 0.754], [6.869, 9.673, 4.136], [3.762, 10.724, 11.371], [8.192, 8.365, 6.436], [8.393, 0.973, 4.278], [11.374, 6.459, 2.6], [7.37, 2.926, 2.302], [10.322, 9.926, 8.076], [10.54, 2.748, 10.258], [3.795, 9.436, 4.176], [5.272, 2.832, 7.408], [4.081, 1.564, 9.609], [10.355, 3.617, 1.748], [6.473, 4.965, 9.247], [6.437, 5.615, 3.308], [11.297, 1.285, 3.59], [8.765, 0.465, 9.683], [2.837, 3.943, 6.138], [1.821, 3.624, 9.057], [3.876, 6.766, 2.536], [6.241, 0.909, 0.151], [8.737, 7.406, 3.698], [2.16, 5.2, 4.282]]}}, "run_times": ["melt and quench on the learned potential PET-MAD-S 1.6 (with VASP's single points, to correct its pressure), 6 runs (96 to 102 atoms): 7,383 to 9,836 s each on 4 vCPUs (AMD EPYC).", "r²SCAN+rVV10 relaxation in VASP, 6 runs (96 to 102 atoms): 578 to 1,859 s each on 16 vCPUs (AMD EPYC, Intel Xeon).", "r²SCAN response to a field in VASP, 4 runs (101 to 102 atoms): 888 to 1,616 s each on 16 vCPUs (AMD EPYC, Intel Xeon).", "r²SCAN+rVV10 force constants in VASP, 4 runs (101 to 102 atoms): 886 to 1,387 s each on 16 vCPUs (AMD EPYC, Intel Xeon).", "r²SCAN+rVV10 elastic constants in VASP, 6 runs (96 to 102 atoms): 1,372 to 2,211 s each on 16 vCPUs (AMD EPYC, Intel Xeon).", "HSE06 levels in VASP, 4 runs (101 to 102 atoms): 138 to 201 s each on 16 vCPUs (AMD EPYC, Intel Xeon).", "r²SCAN optical spectrum in VASP, 4 runs (101 to 102 atoms): 344 to 615 s each on 16 vCPUs (Intel Xeon).", "r²SCAN response to a field in VASP (again, by damped steps, as the Born charges had missed their sum rule), 2 runs (101 to 102 atoms): 1,232 to 1,292 s each on 16 vCPUs (Intel Xeon)."]}